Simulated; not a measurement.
{"formula": "AlIrO4", "space_group": "Cmmm", "property": "surface energy and work function", "of": {"face": "(1 1 0)", "terminations": ["O, with Al at 0.84 Å beneath it as cut", "O, with Ir at 0.88 Å beneath it as cut"]}, "method": {"name": "r²SCAN on a slab", "program": "dft", "known_error": "In our r²SCAN tests on four faces of Fe and Ni, work functions were 0.25 to 1.0 eV too low, and Fe's mean surface energy matched measurement; other magnets' are untested."}, "notes": ["Those differ slightly, which adds to the error of any difference between the runs, and can by itself fail a check.", "The slab was started in the crystal's magnetic order, and no other was tried at the face.", "The surface stress is rough: in our test on one face of a metal, it went from 0.8 to 1.9 N/m with the mesh and the thickness.", "The moments are sizes, for each element's outermost atoms, however deep those lie. Each is within a sphere whose radius is about 0.4 of its atom's shortest bond, so a change in that bond at the face changes the value by that alone.", "The cut breaks 7.5 Al–O (1.90 Å) and 7.5 Ir–O (1.93 Å) bonds per nm², for the two new faces together.", "The slab's two sides differ, so its energy and stress are their means, and any pair of numbers is in the order of the terminations.", "The slab is bare and stoichiometric. A learned potential (PET-OMat) chose its cut and starting positions, from which r²SCAN relaxed it, with its middle held. A reconstruction may have been missed, and no other thickness was tried.", "The values leave out spin–orbit coupling.", "The remaining notes are on the crystal's structure and ground state.", "The ground state's two gaps alone don't show whether spin–orbit coupling has inverted the bands.", "Without a U, r²SCAN can turn an insulating oxide or halide with moments into a metal.", "The magnetic orders were compared without spin–orbit coupling, which is strong on Ir, and can change which is lowest.", "r²SCAN can give a metal moments that are too large, or that the real one lacks, and can choose the wrong order."], "caution": "The crystal's structure or ground state is in some doubt; see the notes after the results.", "values": {"mean_surface_energy_J_per_m2": 2.16, "work_function_eV": [8.17, 5.88], "mean_tensile_surface_stress_averaged_over_directions_N_per_m": -0.7, "outer_atoms_move_out_from_slab_middle_A": [{"O": 0.12}, {"O": 0.05}], "moment_within_spheres_of_topmost_atoms_μB": [{"Ir": 0.5}, {"Ir": 0.06}], "their_moment_within_spheres_in_the_crystal_μB": [{"Ir": 0.67}, {"Ir": 0.67}]}, "structure": {"cell": {"a": 6.226, "b": 6.291, "c": 3.018}, "sites": [["Al", "2a", 0, 0, 0], ["Ir", "2c", 0.5, 0, 0.5], ["O", "4h", 0.1907, 0, 0.5], ["O", "4i", 0, 0.3019, 0]], "relaxed_in": "r²SCAN", "starting_structure": "a calculated one, made by putting other elements into a structure from the Materials Project or the Crystallography Open Database and relaxing it with the learned potential PET-OMat", "slab": {"atoms": 72, "thickness_A": 13.3, "surface_cell": {"a": 6.04, "b": 8.85, "gamma": 90.0}}}, "ground_state": {"method": "r²SCAN", "program": "dft", "energy_above_hull_meV_per_atom": 41, "magnetic_order": "antiferromagnetic"}, "notes_on_the_results": {"notes": ["Relaxing doubles the face's cell.", "Another cut of this face gives 1.97 J/m², as the mean of its two sides.", "Another cut of this face gives 1.92 J/m².", "The remaining notes are on the crystal's structure and ground state.", "The crystal lies 41 meV per atom above another structure of this formula, one from Alexandria in space group I4_1md.", "By the formula's charges, its Ir has four 5d electrons, and in an octahedron spin–orbit coupling usually leaves such an ion with no moment (J = 0). So the real crystal may well have no moments on Ir, and no order of them. In our tests K₂OsBr₆ and Ba₂YIrO₆ kept their moments even with the coupling, though both are really non-magnetic (Warzanowski et al., doi:10.1103/PhysRevB.108.125120, 2023; and Hammerath et al., arXiv:1707.06027, 2017)."]}, "run_times": {"this_property": ["The learned potential PET-OMat, first guess at the structure, which DFT may not use (12 atoms): 7 s on 4 vCPUs (Intel Xeon).", "The learned potential PET-OMat, screening and relaxations of candidate slabs, 3 runs (at most 96 atoms): from 83 s (1 face) to 5.5 min (13 faces) on 16 vCPUs, summing to 11 min.", "r²SCAN relaxation in a fixed cell (48 atoms, 36 k-points, spin-polarised, cell with vacuum, 4 steps): 39 s on 16 vCPUs (AMD EPYC).", "r²SCAN single point (48 atoms, 81 k-points, spin-polarised, cell with vacuum): 4 s on one H100 GPU.", "r²SCAN single point (12 atoms, 1,701 k-points, spin-polarised): 28 s on 16 vCPUs (AMD EPYC).", "r²SCAN relaxation in a fixed cell, 2 runs (72 atoms, 30 k-points, spin-polarised, cell with vacuum, 6 steps): 77 to 98 min each on 16 vCPUs (Intel Xeon).", "r²SCAN single point, 8 runs (spin-polarised): from 28 s (24 atoms, 960 k-points) to 9.4 min (72 atoms, 63 k-points, cell with vacuum) on 16 vCPUs, summing to 25 min.", "r²SCAN relaxation in a fixed cell, 3 runs (spin-polarised, cell with vacuum): from 1.8 min (48 atoms, 36 k-points, 6 steps) to 13 min (72 atoms, 25 k-points, 9 steps) on 16 vCPUs (Intel Xeon), summing to 19 min.", "r²SCAN single point with band energies (36 atoms, 117 k-points, bands at 35 k-points, spin-polarised, cell with vacuum): 78 s on 16 vCPUs (AMD EPYC).", "Together these used 62 vCPU-hours and 4 s of an H100.", "These runs were for 5 cuts of its faces together."]}}